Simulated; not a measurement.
{"formula": "NaLi2LaAs2", "space_group": "P-3m1", "property": "Bader charges", "method": {"name": "r²SCAN, with Bader's analysis of the density", "program": "our DFT code", "known_error": "In our tests on over 100 crystals, our DFT code's and VASP's mean charges of an element differed by 0.01 e in the median, and by about 0.3 e at most, in perchlorates, where our DFT code's match a calculation with all the electrons."}, "notes": ["A Bader charge is not an oxidation state: in a salt it's usually smaller, and in an alloy it also counts how the atoms share the space.", "Our own script averages the atoms' charges, and gives any maximum of the density on a bond between two like atoms of a non-metal or metalloid to those atoms."], "structure": {"cell": {"a": 4.435, "c": 7.255}, "sites": [["Na", "1a", 0, 0, 0], ["Li", "2d", "1/3", "2/3", 0.1554], ["La", "1b", 0, 0, 0.5], ["As", "2d", "1/3", "2/3", 0.7511]], "relaxed_in": "r²SCAN", "starting_structure": "a calculated one, made by putting other elements into a structure from the Materials Project or the Crystallography Open Database and relaxing it with the learned potential PET-OMat"}, "values": {"mean_charges_e": {"Na": 0.79, "Li": 0.86, "La": 1.67, "As": -2.08}, "mean_basin_volumes_Å3": {"Na": 9.1, "Li": 3.8, "La": 23.4, "As": 41.8}}, "ground_state": {"method": "r²SCAN", "program": "our DFT code", "energy_above_hull_meV_per_atom": 0, "magnetic_order": "none"}, "notes_on_the_results": {"notes": ["The remaining notes are on the crystal's structure and ground state.", "At its size, the gap in r²SCAN is typically 20 to 40% too narrow, by our tests, and can be under half the real one."]}, "run_times": {"this_property": ["Our DFT code, r²SCAN single point with Bader charges (6 atoms, 375 k-points): 5 s on 4 vCPUs (AMD EPYC)."]}}